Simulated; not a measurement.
{"material": "Pnma Pt₂Ge₃(100) on Pa-3 PdAs₂(110)", "family": "joints between two conductors", "design": {"substrate": "PdAs2", "film": "Pt2Ge3", "fit": 1}, "method": "One abrupt interface between two stoichiometric slabs in vacuum, at 0 K, with the film strained to the substrate. Each crystal was relaxed beforehand in r²SCAN+rVV10 in VASP. The learned potential PET-MAD ranked its faces and endings, and with D3 chose the arrangement, and but for a ferromagnet set the film's thinning and inner displacements and each slab's far face, which DFT holds as they are. r²SCAN+rVV10 in our DFT code (PAW, 480 eV, dipole correction) relaxed up to 6 Å on each side of the interface, and the same atoms of each slab alone, for up to three pairs of endings. The values are those of the pair with the highest work of separation less what its two cuts cost in the potential.", "check_against_measurements": {"summary": "The works were compared with published values for 30 pairs. The 6 pairs of solid elements, whose values rest on estimated surface energies, were 0.27 J/m² off (root mean square), but the 24 of a metal on a carbide, nitride or boride, mostly measured as liquid drops and then raised by 28% (the median by which the solid metals' calculated surface energies exceed their liquids' measured surface tensions), were 1.3 J/m² too high on average, and their differences hardly beat predicting none (1.15 against 1.26 J/m²). The work functions of 41 faces, nearly all of elements, were 0.31 eV off, and 0.11 eV too low on average. Works between other compounds, and the distance, are unchecked. About a fifth of the library was added after this comparison: most of its magnets, ordered alloys and semimetals, every crystal of over 24 atoms, and those with Pr, Nd or a noble gas.", "properties": {"work of separation": {"bar": "missed, with an error in a change of 1.18 J/m², against a bar of 0.45 and 1.44 for predicting no change", "least_change_taken_as_resolved": "1.45 J/m²"}, "contact potential": {"bar": "missed, with an error in a change of 0.41 eV, against a bar of 0.30 and 0.82 for predicting no change", "least_change_taken_as_resolved": "0.45 eV"}}}, "known_limit": "Where a line on other endings gives only their values, their warnings weren't printed. Such an ending may have a field, charge in its bands, next to no gap or rearranged atoms, as about half of those in a test of junctions did.", "warnings": ["Nothing tests whether the two crystals would react, or whether this interface could be grown. Other faces, endings or oxygen contents can give very different values."], "substrate": {"formula": "PdAs2", "space_group": "Pa-3", "lattice_lengths_A": [6.01, 6.01, 6.01], "face": "(110)", "cells_in_the_ending": 1, "outer_planes_before_relaxing": "As, Pd₂As₂ at 1.0 Å, As₂ at 2.1 Å", "bare_work_function_eV": 4.84}, "film": {"formula": "Pt2Ge3", "space_group": "Pnma", "lattice_lengths_A": [16.372, 3.434, 6.205], "face": "(100)", "cells_in_the_ending": 1, "outer_planes_before_relaxing": "Pt, Ge at 1.0 Å, Ge at 1.6 Å, Pt at 2.6 Å", "bare_work_function_eV": 4.65}, "fit": "5 cells of Pt₂Ge₃(100) on 2 of PdAs₂(110), with [001] along [001], in 102.2 Å² and 172 atoms; the film is strained by −1.0% and −3.1% in the plane and +2.2% along its normal", "values": {"work_of_separation_J_per_m2": 2.12, "shortest_distance_across_A": 2.43, "contact_potential_eV": -0.18}, "standard_errors": {}, "definitions": {"work_of_separation_J_per_m2": "The energy to part the interface into two relaxed slabs, with the film still strained.", "shortest_distance_across_A": "The shortest distance between an atom of the substrate and one of the film.", "contact_potential_eV": "The film's work function less the substrate's, on the bare faces that join."}, "search": ["the learned potential PET-MAD, with D3's dispersion, relaxed 64 placings of 2 pairs of endings, and has a work of separation of 2.25 J/m² for this one", "PdAs₂ ends, before relaxing and in one cell of its face, in As, Pd₂As₂ at 1.0 Å, As₂ at 2.1 Å", "Pt₂Ge₃ ends, before relaxing and in one cell of its face, in Pt, Ge at 1.0 Å, Ge at 1.6 Å, Pt at 2.6 Å"], "other_endings": ["in the same DFT with Pt₂Ge₃ ending in Ge, Ge at 0.7 Å, Pt₂ at 1.8 Å, Ge at 3.0 Å, which ranks 0.37 J/m² behind: contact potential +0.00 eV and work of separation 1.75 J/m²"], "bonding": "shortest distance across 2.43 Å (Pt–As, the film's atom first); contacts within 1.17 times their covalent radii and 0.7 Å of both atoms' shortest: Pt–As 6.9 per nm² at 2.43–2.58 Å, Ge–As 3.9 per nm² at 2.52–2.69 Å, Ge–Pd 2.0 per nm² at 2.54–2.96 Å, Pt–Pd 5.9 per nm² at 2.67–3.00 Å", "structure": {"cell_A": [[6.01, 0.0, 0.0], [0.0, 16.999, 0.0], [0.0, 0.0, 43.2]], "symbols": "As Pd Pd As As As As Pd Pd As As As As Pd Pd As As As As Pd Pd As As As As Pd Pd As As As As Pd Pd As As As As Pd Pd As As As As Pd Pd As As As As Pd Pd As As As As Pd Pd As As As As Pd Pd As As As As Pd Pd As As As Ge Ge Pt Pt Ge Ge Pt Ge Ge Pt Ge Ge Pt Pt Ge Ge Pt Ge Ge Pt Ge Ge Pt Pt Ge Ge Pt Ge Ge Pt Ge Ge Pt Pt Ge Ge Pt Ge Ge Pt Ge Ge Pt Pt Ge Ge Pt Ge Ge Pt Ge Ge Pt Pt Ge Ge Pt Ge Ge Pt Ge Ge Pt Pt Ge Ge Pt Ge Ge Pt Ge Ge Pt Pt Ge Ge Pt Ge Ge Pt Ge Ge Pt Pt Ge Ge Pt Ge Ge Pt Ge Ge Pt Pt Ge Ge Pt Ge Ge Pt", "substrate_atoms": 72, "positions_from_the_learned_potential_A": [[5.26, 7.33, 7.18], [2.93, 2.12, 8.22], [3.12, 6.63, 8.2], [5.19, 1.12, 8.2], [0.73, 3.03, 7.93], [0.74, 6.44, 8.93], [3.72, 4.35, 9.0], [0.0, 0.0, 10.31], [6.01, 4.25, 10.07], [2.25, 0.97, 10.22], [3.72, 7.57, 10.32], [2.35, 4.26, 11.04], [5.32, 2.18, 11.33], [3.0, 6.34, 12.34], [3.01, 2.15, 12.3], [5.31, 5.34, 12.28], [0.7, 7.3, 12.35], [0.7, 2.12, 13.31], [3.7, 0.0, 13.46], [5.99, 4.25, 14.43], [0.03, 16.99, 14.45], [2.29, 5.23, 14.47], [3.7, 3.26, 14.44], [2.35, 16.99, 15.46], [5.18, 6.39, 15.55], [3.09, 2.1, 16.55], [2.87, 6.36, 16.63], [5.39, 1.11, 16.63], [0.74, 3.1, 16.52], [0.52, 6.45, 17.56], [3.72, 4.23, 17.76], [0.33, 16.98, 18.66], [0.01, 4.34, 18.55], [2.41, 1.19, 18.81], [2.77, 7.24, 19.09], [2.09, 3.5, 19.57], [5.26, 15.83, 7.18], [2.93, 10.62, 8.22], [3.12, 15.13, 8.2], [5.19, 9.62, 8.2], [0.73, 11.53, 7.93], [0.74, 14.94, 8.93], [3.72, 12.85, 9.0], [0.0, 8.5, 10.31], [6.01, 12.75, 10.07], [2.25, 9.47, 10.22], [3.72, 16.07, 10.32], [2.35, 12.76, 11.04], [5.32, 10.68, 11.33], [3.0, 14.84, 12.34], [3.01, 10.65, 12.3], [5.31, 13.84, 12.28], [0.7, 15.8, 12.35], [0.7, 10.62, 13.31], [3.7, 8.5, 13.46], [0.01, 12.72, 14.44], [5.99, 8.49, 14.44], [2.33, 13.71, 14.47], [3.71, 11.72, 14.47], [2.27, 8.47, 15.44], [5.4, 14.86, 15.57], [2.97, 10.56, 16.6], [3.1, 14.86, 16.56], [5.28, 9.57, 16.63], [0.67, 11.52, 16.53], [0.81, 14.84, 17.56], [3.63, 12.69, 17.74], [0.09, 8.57, 18.7], [5.95, 12.69, 18.52], [2.59, 9.69, 18.96], [4.31, 15.55, 18.72], [2.09, 12.75, 19.78], [2.28, 7.0, 36.02], [5.37, 5.3, 35.37], [1.65, 5.3, 34.2], [3.98, 7.0, 34.07], [0.18, 7.0, 32.99], [3.37, 5.3, 32.29], [1.05, 5.3, 31.29], [4.82, 5.3, 30.26], [1.82, 7.0, 29.67], [4.05, 7.01, 28.63], [0.36, 7.03, 27.65], [3.18, 5.32, 26.97], [0.96, 5.32, 25.89], [4.64, 7.08, 25.67], [2.44, 7.11, 24.57], [5.26, 5.36, 23.98], [1.56, 5.45, 22.97], [3.8, 5.39, 22.01], [1.09, 7.05, 21.1], [4.83, 6.75, 20.31], [2.28, 10.4, 36.02], [5.37, 8.7, 35.37], [1.65, 8.7, 34.2], [3.98, 10.4, 34.07], [0.18, 10.4, 32.99], [3.37, 8.7, 32.29], [1.05, 8.7, 31.29], [4.82, 8.7, 30.26], [1.82, 10.4, 29.67], [4.05, 10.41, 28.63], [0.36, 10.43, 27.65], [3.18, 8.72, 26.97], [0.96, 8.72, 25.89], [4.65, 10.37, 25.69], [2.45, 10.37, 24.62], [5.39, 8.74, 23.86], [1.74, 8.79, 22.78], [4.05, 8.65, 21.72], [1.01, 10.44, 20.91], [4.7, 10.45, 20.2], [2.28, 13.8, 36.02], [5.37, 12.1, 35.37], [1.65, 12.1, 34.2], [3.98, 13.8, 34.07], [0.18, 13.8, 32.99], [3.37, 12.1, 32.29], [1.05, 12.1, 31.29], [4.82, 12.1, 30.26], [1.82, 13.8, 29.67], [4.05, 13.81, 28.63], [0.36, 13.83, 27.65], [3.18, 12.12, 26.97], [0.96, 12.12, 25.89], [4.59, 13.83, 25.62], [2.36, 13.82, 24.43], [5.28, 12.07, 23.97], [1.57, 11.93, 22.95], [3.86, 11.92, 21.99], [0.59, 13.85, 21.5], [4.36, 13.74, 20.47], [2.28, 0.2, 36.02], [5.37, 15.5, 35.37], [1.65, 15.5, 34.2], [3.98, 0.2, 34.07], [0.18, 0.2, 32.99], [3.37, 15.5, 32.29], [1.05, 15.5, 31.29], [4.82, 15.5, 30.26], [1.82, 0.2, 29.67], [4.05, 0.21, 28.63], [0.36, 0.23, 27.65], [3.18, 15.52, 26.97], [0.96, 15.52, 25.89], [4.62, 0.19, 25.72], [2.4, 0.2, 24.68], [5.17, 15.56, 23.91], [1.45, 15.71, 22.9], [3.69, 15.63, 21.87], [0.53, 0.26, 21.17], [4.23, 0.49, 20.33], [2.28, 3.6, 36.02], [5.37, 1.9, 35.37], [1.65, 1.9, 34.2], [3.98, 3.6, 34.07], [0.18, 3.6, 32.99], [3.37, 1.9, 32.29], [1.05, 1.9, 31.29], [4.82, 1.9, 30.26], [1.82, 3.6, 29.67], [4.05, 3.61, 28.63], [0.36, 3.63, 27.65], [3.18, 1.92, 26.97], [0.96, 1.92, 25.89], [4.6, 3.63, 25.68], [2.35, 3.61, 24.52], [5.17, 1.9, 24.01], [1.41, 1.74, 22.98], [3.65, 1.94, 22.11], [0.6, 3.62, 21.57], [4.39, 3.61, 20.55]], "relaxed_positions_A": [[5.26, 7.33, 7.18], [2.93, 2.12, 8.22], [3.12, 6.63, 8.2], [5.19, 1.12, 8.2], [0.73, 3.03, 7.93], [0.74, 6.44, 8.93], [3.72, 4.35, 9.0], [0.0, 0.0, 10.31], [6.01, 4.25, 10.07], [2.25, 0.97, 10.22], [3.72, 7.57, 10.32], [2.35, 4.26, 11.04], [5.32, 2.18, 11.33], [3.0, 6.34, 12.34], [3.01, 2.15, 12.3], [5.31, 5.34, 12.28], [0.7, 7.3, 12.35], [0.7, 2.12, 13.31], [3.7, 0.0, 13.46], [5.99, 4.25, 14.43], [0.03, 16.99, 14.46], [2.28, 5.22, 14.46], [3.7, 3.26, 14.43], [2.34, 16.97, 15.44], [5.18, 6.39, 15.59], [3.07, 2.09, 16.53], [2.82, 6.35, 16.65], [5.37, 1.1, 16.62], [0.72, 3.08, 16.5], [0.46, 6.5, 17.66], [3.69, 4.21, 17.72], [0.38, 16.97, 18.67], [-0.02, 4.29, 18.51], [2.43, 1.22, 18.8], [2.86, 7.24, 19.09], [2.1, 3.51, 19.54], [5.26, 15.83, 7.18], [2.93, 10.62, 8.22], [3.12, 15.13, 8.2], [5.19, 9.62, 8.2], [0.73, 11.53, 7.93], [0.74, 14.94, 8.93], [3.72, 12.85, 9.0], [0.0, 8.5, 10.31], [6.01, 12.75, 10.07], [2.25, 9.47, 10.22], [3.72, 16.07, 10.32], [2.35, 12.76, 11.04], [5.32, 10.68, 11.33], [3.0, 14.84, 12.34], [3.01, 10.65, 12.3], [5.31, 13.84, 12.28], [0.7, 15.8, 12.35], [0.7, 10.62, 13.31], [3.7, 8.5, 13.46], [0.01, 12.73, 14.43], [5.98, 8.48, 14.45], [2.32, 13.71, 14.46], [3.7, 11.74, 14.46], [2.26, 8.46, 15.43], [5.41, 14.85, 15.58], [2.97, 10.57, 16.58], [3.12, 14.85, 16.55], [5.27, 9.59, 16.62], [0.66, 11.54, 16.51], [0.85, 14.8, 17.57], [3.64, 12.67, 17.73], [0.11, 8.69, 18.72], [5.95, 12.67, 18.53], [2.58, 9.67, 18.94], [4.36, 15.55, 18.72], [2.12, 12.76, 19.75], [2.29, 7.0, 36.03], [5.38, 5.29, 35.38], [1.65, 5.3, 34.21], [3.98, 7.0, 34.08], [0.18, 7.0, 33.01], [3.38, 5.3, 32.31], [1.05, 5.3, 31.3], [4.83, 5.3, 30.28], [1.82, 6.99, 29.68], [4.06, 7.01, 28.64], [0.36, 7.03, 27.66], [3.19, 5.32, 26.98], [0.97, 5.32, 25.91], [4.66, 7.07, 25.69], [2.46, 7.11, 24.6], [5.29, 5.36, 23.97], [1.61, 5.45, 22.96], [3.85, 5.41, 21.99], [1.17, 7.06, 21.08], [4.94, 6.72, 20.22], [2.29, 10.4, 36.03], [5.38, 8.69, 35.38], [1.65, 8.7, 34.21], [3.98, 10.4, 34.08], [0.18, 10.4, 33.01], [3.38, 8.7, 32.31], [1.05, 8.7, 31.3], [4.83, 8.7, 30.28], [1.82, 10.39, 29.68], [4.06, 10.41, 28.64], [0.36, 10.43, 27.66], [3.19, 8.72, 26.98], [0.97, 8.72, 25.91], [4.67, 10.37, 25.7], [2.46, 10.36, 24.65], [5.41, 8.72, 23.87], [1.79, 8.79, 22.77], [4.1, 8.64, 21.66], [0.96, 10.46, 20.94], [4.66, 10.53, 20.19], [2.29, 13.8, 36.03], [5.38, 12.09, 35.38], [1.65, 12.1, 34.21], [3.98, 13.8, 34.08], [0.18, 13.8, 33.01], [3.38, 12.1, 32.31], [1.05, 12.1, 31.3], [4.83, 12.1, 30.28], [1.82, 13.79, 29.68], [4.06, 13.81, 28.64], [0.36, 13.83, 27.66], [3.19, 12.12, 26.98], [0.97, 12.12, 25.91], [4.61, 13.82, 25.65], [2.37, 13.81, 24.48], [5.3, 12.06, 23.99], [1.57, 11.93, 22.95], [3.85, 11.98, 22.01], [0.59, 13.84, 21.53], [4.37, 13.77, 20.49], [2.29, 0.2, 36.03], [5.38, 15.49, 35.38], [1.65, 15.5, 34.21], [3.98, 0.2, 34.08], [0.18, 0.2, 33.01], [3.38, 15.5, 32.31], [1.05, 15.5, 31.3], [4.83, 15.5, 30.28], [1.82, 0.19, 29.68], [4.06, 0.21, 28.64], [0.36, 0.23, 27.66], [3.19, 15.52, 26.98], [0.97, 15.52, 25.91], [4.64, 0.19, 25.74], [2.41, 0.2, 24.7], [5.18, 15.55, 23.92], [1.47, 15.69, 22.92], [3.69, 15.65, 21.88], [0.54, 0.25, 21.19], [4.25, 0.5, 20.31], [2.29, 3.6, 36.03], [5.38, 1.89, 35.38], [1.65, 1.9, 34.21], [3.98, 3.6, 34.08], [0.18, 3.6, 33.01], [3.38, 1.9, 32.31], [1.05, 1.9, 31.3], [4.83, 1.9, 30.28], [1.82, 3.59, 29.68], [4.06, 3.61, 28.64], [0.36, 3.63, 27.66], [3.19, 1.92, 26.98], [0.97, 1.92, 25.91], [4.62, 3.64, 25.69], [2.38, 3.61, 24.56], [5.2, 1.89, 24.02], [1.43, 1.75, 22.99], [3.68, 1.96, 22.12], [0.63, 3.63, 21.58], [4.43, 3.6, 20.56]], "largest_force_eV_per_A": 0.04}, "run_times": ["structure search with the learned potential PET-MAD and D3 (172 atoms): 398 s on 16 vCPUs (AMD EPYC).", "r²SCAN+rVV10 relaxation of a slab in our DFT code, 5 runs (72 to 172 atoms): 197 to 1,387 s each on 16 vCPUs (AMD EPYC).", "r²SCAN+rVV10 single point of a slab in our DFT code, 2 runs (172 atoms): 340 to 402 s each on 60 vCPUs (AMD EPYC).", "r²SCAN+rVV10 single point of a slab in our DFT code, 3 runs (72 to 100 atoms): 78 to 148 s each on 16 vCPUs (AMD EPYC)."]}